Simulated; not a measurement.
{"formula": "CaNiIrSi2", "space_group": "I-4m2", "property": "orbital make-up of the electronic states", "method": {"name": "r²SCAN, with Löwdin's projections of the states", "program": "our DFT code", "known_error": "In our tests on 61 crystals, our DFT code and VASP agreed within 0.05 eV on a centre and 1 point on a share nine times in ten, but another choice of orbitals often changes a share by 10 to 60% of itself, and typically moves a centre by 0.1 eV, or by 0.3 for an early metal's d and 0.7 for a metal's p."}, "notes": ["Our DFT code projects the states on free atoms' orbitals, made orthogonal by Löwdin's method, and our own script averages over energy, so counts and shares are approximate.", "A shell's centre is the mean energy of the middle 80% of its filled states, over all its element's atoms, and its marks are the means around their 10% and 90% points. Its count includes its share of the bonds, so a formally empty shell has one too.", "Energies are from the Fermi level, and states are counted down to −12 eV, or −17 for Si 3p. A shell may have gaps between its marks, so its centre is a mean and needn't be a level. Weight in a distant band can pull a mark far out, and the centre too.", "Densities of states are of both spins, and are converged to about 5%, except beside narrow peaks and in dips. Those at the Fermi level are averaged over about 0.1 eV, so beside a steep edge they take in its tail.", "The rest of the states lies in shells that aren't named, such as most elements' outer s, or in no orbital, as between the atoms. Most metals' empty p shells aren't projected on, so their neighbours' counts and shares take in part of that weight.", "The empty d shell of Ca is projected on for the shares, and not for the counts.", "The d shell of Ca is wide enough to take in part of the neighbours' states, so its weight at the Fermi level can be too high.", "These states are calculated without spin–orbit coupling, which would split Ir 5d."], "caution": "The crystal's structure or ground state is in some doubt; see the notes after the results.", "values": {"filled_shells": {"Ni 3d": {"electrons_per_atom": 8.9, "centre_eV": -2.53, "lower_mark_eV": -4.1, "upper_mark_eV": -1.4}, "Ir 5d": {"electrons_per_atom": 8.2, "centre_eV": -3.74, "lower_mark_eV": -6.0, "upper_mark_eV": -1.5}, "Si 3p": {"electrons_per_atom": 3.2, "centre_eV": -3.96, "lower_mark_eV": -6.7, "upper_mark_eV": -1.0}}, "states_at_the_fermi_level_per_eV_per_atom": 0.41, "mean_states_per_eV_per_atom_in_ranges_from_the_fermi_level": {"−1.5 to 0 eV": 0.42, "−0.3 to 0 eV": 0.44, "0 to 0.3 eV": 0.45, "0 to 1.5 eV": 0.45}, "shares_at_the_fermi_level_percent": {"Si 3p": 27, "Ni 3d": 23, "Ir 5d": 22, "Ca 3d": 14, "the rest": 14}, "states_at_the_fermi_level_per_eV_per_atom_of_its_element": {"Ca 3d": 0.28, "Ni 3d": 0.48, "Ir 5d": 0.46, "Si 3p": 0.28}}, "structure": {"cell": {"a": 3.985, "c": 10.04}, "sites": [["Ca", "2a", 0, 0, 0], ["Ni", "2c", 0, 0.5, 0.25], ["Ir", "2d", 0, 0.5, 0.75], ["Si", "4e", 0, 0, 0.3748]], "relaxed_in": "r²SCAN", "starting_structure": "a calculated one, made by putting other elements into a structure from the Materials Project or the Crystallography Open Database and relaxing it with the learned potential PET-OMat"}, "ground_state": {"method": "r²SCAN", "program": "our DFT code", "energy_above_hull_meV_per_atom": 21, "magnetic_order": "antiferromagnetic", "kind_of_order_is_decided_in_this_method": false}, "notes_on_the_results": {"notes": ["Within 1.5 eV of the Fermi level the density of states, per eV and atom and averaged over about 0.1 eV, is highest (0.64) at −1.10 eV. It stays above half of that from −1.38 to +1.33 eV. Within 1.5 eV of the Fermi level it is lowest (0.24) at −1.45 eV.", "The remaining notes are on the crystal's structure and ground state.", "The magnetic order is undecided, since the lowest states are too close to rank with confidence. DFT often gives a metal weak moments that the real one lacks, so this one's may not be real."]}, "run_times": {"this_property": ["Our DFT code, r²SCAN single point with density of states, 2 runs (10 atoms, 7×7×7 k-mesh, 2,352-point k-mesh for the density of states, spin-polarised): 92 s to 1.9 min each on 16 vCPUs (AMD EPYC).", "Of these, the runs added for the analysis of the shells (methods run: r²SCAN) used 30 vCPU-minutes.", "Of these, the runs added for the analysis of the Fermi level (methods run: r²SCAN) used 25 vCPU-minutes.", "A calculation may also rest on runs that weren't added for it."]}}